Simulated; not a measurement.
{"formula": "Cs2PtBr4", "space_group": "P4/mmm", "property": "refractive index and optical absorption", "method": {"name": "r²SCAN+rVV10 by independent particles, moved to HSE06's gap, without excitons, local fields, phonons or spin–orbit coupling", "program": "dft", "known_error": "In our tests on 54 crystals with direct gaps over 1.2 eV, it missed the refractive index measured below the gap by 3% on average, while Abbe numbers were about a quarter too high, and absorption near the edge was often only half the measured."}, "notes": ["If p, d or f levels of Pt form a band edge, spin–orbit coupling mixes them, which can brighten a weak or forbidden transition, though not one that parity forbids, and can shrink the spread between polarisations.", "The onsets share the error of HSE06's gap. In our tests on nine compounds of Pd, Pt or Ir without moments, none an oxide, fluoride or chloride, HSE06 missed the measured gap by 0.3 eV on average, either way.", "The remaining notes are on the crystal's structure and ground state.", "In our tests on compounds of Rh, Ir, Pd, Pt or Au with oxygen or a halogen, the gap in r²SCAN+rVV10 was typically 30 to 50% narrower than HSE06's, which may itself be too wide.", "With spin–orbit coupling a gap in r²SCAN+rVV10 is usually too narrow, so it needn't be nearer the real one than the gap without."], "caution": "Some of these results are doubtful; see the notes after them.", "structure": {"cell": {"a": 7.59, "c": 4.9}, "sites": [["Cs", "2e", 0, 0.5, 0.5], ["Pt", "1a", 0, 0, 0], ["Br", "4j", 0.2286, 0.2286, 0]], "relaxed_in": "r²SCAN+rVV10", "starting_structure": "a calculated one, made by putting other elements into a structure from the Materials Project or the Crystallography Open Database and relaxing it with the learned potential PET-OMat"}, "values": {"refractive_index_at_long_wavelengths": 1.77, "electronic_permittivity": 3.15, "refractive_index_at_589_nm": 1.82, "refractive_index_at_589_nm_by_polarisation": {"across c": 1.88, "along c": 1.68}, "birefringence_at_long_wavelengths": 0.169, "birefringence_at_589_nm": 0.194, "abbe_number": 26, "onset_of_direct_absorption_at_1_per_μm_eV": 4.33, "onset_above_band_gap_eV": 1.27, "onset_of_direct_absorption_at_10_per_μm_eV": 4.73, "direct_absorption_at_589_nm_per_μm": 0, "efficiency_of_an_ideal_solar_cell_0.5_μm_thick_by_direct_absorption_percent": 0.2}, "ground_state": {"method": "r²SCAN+rVV10", "program": "dft", "energy_above_hull_meV_per_atom": 68, "magnetic_order": "none"}, "notes_on_the_results": {"notes": ["Every transition is moved up by 1.11 eV, which makes the least direct gap 3.06 eV, as in HSE06. That is also its band gap.", "The transition across r²SCAN+rVV10's least direct gap, at M, is forbidden or nearly so: its Kane energy 2|p|²/m is under 0.01 eV. The first transition at that point whose mean Kane energy is 1 eV or more lies 1.86 eV higher.", "Direct absorption that is under 1 per μm, but can still matter in a thick piece, begins at the least direct gap of 3.06 eV.", "Some polarisation reaches 1 per μm at 4.28 eV, and at 5.36 eV all of them do, a spread of 1.08 eV. By axis, it is first reached at 4.28 eV across c and 5.36 eV along c.", "Up to 10 eV, the mean ε₂, smoothed by 0.1 eV, has peaks of 2.0 at 4.9 eV, 4.1 at 6.2 eV and 3.4 at 8.8 eV.", "Sunlight (AM1.5G) offers 1.6 mA/cm² above the band gap of 3.06 eV, of which a film 500 nm thick on a mirror, with no reflection at its front, absorbs 0.1. With only the radiative loss of a perfect absorber with that gap, a film's efficiency would be 0.2%.", "Spin–orbit coupling, which is left out, narrows the least direct gap by 0.32 eV, and may move the onsets by as much. The Abbe number would be lower, with the edge so near to blue light. A solar cell's efficiency could be far from this one."]}, "run_times": {"this_property": ["HSE06 single point with band energies (7 atoms, 45 k-points, bands at 6 k-points): 10 s on 16 vCPUs (AMD EPYC).", "r²SCAN+rVV10 single point with independent-particle optics (7 atoms, 54 k-points, 85 bands, k·p interpolation between the k-points): 41 s on 4 vCPUs (Intel Xeon).", "r²SCAN+rVV10 single point with independent-particle optics (7 atoms, 54 k-points, 1 k-point for the optics, 21 empty bands): 13 s on 4 vCPUs (Intel Xeon).", "Together these used 6.3 vCPU-minutes."]}}